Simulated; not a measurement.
{"material": "amorphous SiO₂/largely crystalline HfO₂ with an oxide layer of 50% Ba and 50% Mg, at 10.9×10¹⁴ cations/cm²", "family": "thinner and thicker dipole layers between amorphous silica and largely crystalline hafnia", "design": {"dopant": "Ba", "codopant": "Mg", "share": 50, "cations": 12}, "added_cations_1e14_per_cm2": {"Ba": 5.44, "Mg": 5.44}, "method": "Learned potentials made this structure. NEP89 quenched the two films, and PET-MAD relaxed them, and then, with every mass set to 25 u, melted the middle of the stack at 5000 K, held it at 3200 K for 4.5 ps, cooled it to 1400 K in 9 ps and then to 100 K, and relaxed it. r²SCAN at 500 eV (PAW, Γ point, dipole correction) then relaxed it for up to 12 steps, towards 0.12 eV/Å. Atoms tagged 0 stayed where the potentials put them, and those tagged 2 moved as one body. The undoped stacks' and crystalline oxides' values were calculated beforehand in the DFT code, with the same PAW files. A threshold shift is the vacuum step of a blank, which is the same stack with a layer of HfO₂, less this stack's. The blank's layer has as many cations as this one. What HSE06 adds to the blank is taken from a blank with eight. No cell was tested for whether bonds still join the silica to the hafnia.", "check_against_measurements": "At this dose the method failed its check. With La, Al and Y, mean shifts from the blank were 0.37 V off, where predicting no shift gives 0.29, though the three came out in the measured order. From the stack with no layer, which wasn't the check's zero, they were 0.20 V off. The measured values were interpolated or scaled from other doses, and the other elements and quantities are unchecked at this one. No measured shift was compared for Ba. Measured with Mg alone, in other stacks: −0.2 V (Ritzenthaler et al., ICICDT 2015) and −0.5 V (Sato et al., VLSI Symposium 2008), both at unknown doses.", "limits": "There is no silicon channel, gate metal or fixed charge, and the layer was put at the interface by hand. The potentials have no explicit long-range electrostatics. PET-MAD's energies favour large dipoles more than r²SCAN's do, so it probably exaggerates differences between layers. The slab's free faces can set its gap. The melt's height is fixed by an assumed volume for each oxide, which the added thickness mostly repeats.", "note": "This is one small glass. Its step scatters from glass to glass by 0.6 to 1.2 V, depending on the layer, so only the mean of many is a prediction. A state's shares are as the DFT code divides it among the atoms, and another division would give other shares.", "zero_of_the_shifts": "The blank only adds HfO₂ to HfO₂, which should shift nothing, yet its vacuum step lies 0.41 ± 0.05 V from that of the stack with no layer, for an unknown cause. So the zero of these shifts is unsure by about that much, and those from the blank were mostly more negative than the measured ones.", "threshold_shift_of_all_cells_V": {"mean": -1.386, "standard_error": 0.094, "cells": 127, "mean_from_the_stack_with_no_layer": -0.976}, "r2SCAN": {"vacuum_step_hafnia_less_silica_eV": -1.274, "slab_gap_eV": 3.618, "highest_filled_state_shares": {"O": 0.93, "Si": 0.04, "Hf": 0.0, "Ba": 0.02, "Mg": 0.0}, "lowest_empty_state_shares": {"O": 0.48, "Si": 0.01, "Hf": 0.41, "Ba": 0.05, "Mg": 0.04}, "threshold_shift_V": 0.217, "largest_force_left_eV_per_angstrom": 0.084, "dopants": {"Ba": {"effective_coordination_number": 4.81, "oxygen_bond_angstrom": 2.666, "share_of_its_oxygens_on_Si": 0.65, "share_of_its_oxygens_on_Hf": 0.38}, "Mg": {"effective_coordination_number": 4.29, "oxygen_bond_angstrom": 2.012, "share_of_its_oxygens_on_Si": 0.39, "share_of_its_oxygens_on_Hf": 0.65}}, "Si_O_Si_bridges": 41, "oxygens_on_one_Si": 14, "O_O_bonds": 0}, "structure_from_the_learned_potentials": {"cell_angstrom": [10.5, 10.5, 30.0], "elements": "O Si O O Si O O O Si O O O Si Si O O Si O O Si Si Si O O O O O O O Si Si O O Si O Si Si O Si O O O O O O O Si O O Si O Si O Si O Si O O O Si O O O Si O O Si Si O O O O O O Hf O O Hf O Hf O Hf O O Hf O O O O O O Hf O O Hf Hf O O Hf O Hf O O O O O O Hf Hf Hf O Hf O Hf Hf O Hf O O O O Hf O O O Hf Hf O O Hf O O O Hf O O Hf O O O Hf O O O Ba Ba Ba O O Mg Mg Ba O Mg O Ba Mg O O O O Mg Ba O Mg O O O", "tags": "111010011110011110000000011011011100110100001000111110100110100100001011222122221211212122112121111122112111112221121122112212211222121112221221111111111111111111111111", "positions_angstrom": [[4.599, 10.164, 11.546], [0.229, 0.018, 11.429], [5.939, 6.109, 9.236], [5.727, 4.44, 7.333], [4.675, 8.533, 11.708], [9.86, 3.636, 5.933], [4.069, 10.345, 7.672], [8.862, 7.079, 10.866], [0.906, 3.374, 14.472], [6.742, 3.77, 9.656], [7.226, 5.428, 12.276], [3.89, 1.062, 5.329], [5.192, 7.603, 6.117], [4.319, 1.163, 11.002], [1.206, 5.286, 10.696], [3.161, 5.862, 9.238], [1.561, 6.24, 9.378], [2.062, 2.992, 5.682], [9.553, 6.292, 6.091], [6.739, 4.906, 8.491], [4.602, 10.347, 6.127], [10.162, 10.208, 6.559], [0.714, 2.523, 7.87], [4.682, 3.587, 5.245], [3.867, 2.398, 7.588], [9.801, 5.546, 12.702], [9.997, 0.494, 12.783], [0.279, 1.008, 5.762], [8.878, 2.266, 9.097], [9.843, 7.966, 9.928], [3.622, 2.554, 5.968], [0.951, 7.64, 9.959], [6.871, 9.409, 16.089], [8.63, 5.618, 11.579], [6.201, 0.14, 6.294], [4.479, 6.776, 8.961], [1.925, 8.533, 12.962], [0.423, 1.254, 10.373], [4.22, 1.172, 8.614], [3.126, 1.176, 9.859], [7.399, 4.626, 5.357], [4.439, 8.884, 5.419], [8.222, 4.952, 7.804], [5.248, 6.187, 5.323], [5.456, 1.297, 9.684], [1.017, 6.368, 7.799], [5.783, 4.693, 5.74], [9.318, 7.638, 8.427], [1.337, 6.995, 12.826], [0.876, 5.517, 12.312], [1.231, 4.362, 15.747], [7.657, 0.363, 15.78], [7.206, 1.321, 17.07], [8.778, 4.847, 6.258], [4.424, 2.276, 12.106], [7.301, 9.563, 6.797], [8.658, 9.953, 6.018], [1.529, 4.293, 13.154], [3.502, 8.154, 12.768], [10.303, 7.266, 7.183], [7.825, 2.224, 11.544], [10.142, 0.188, 8.113], [4.367, 7.405, 7.488], [8.133, 3.105, 10.267], [7.586, 9.566, 8.4], [0.325, 8.695, 6.529], [10.347, 1.604, 8.881], [0.586, 2.57, 6.254], [9.017, 4.443, 10.528], [6.732, 8.081, 6.394], [9.776, 9.443, 10.594], [4.392, 7.858, 10.208], [8.781, 9.436, 22.74], [5.282, 6.713, 22.94], [1.783, 8.187, 24.325], [7.002, 4.956, 21.014], [3.524, 1.791, 24.749], [0.028, 0.35, 23.219], [5.275, 4.183, 22.743], [0.029, 5.599, 23.226], [3.302, 2.872, 20.507], [5.284, 8.186, 24.33], [4.884, 10.274, 18.78], [5.609, 2.222, 19.654], [7.03, 0.349, 23.226], [3.542, 5.384, 21.016], [7.028, 1.788, 24.754], [7.153, 7.838, 21.04], [0.032, 9.482, 24.692], [1.78, 6.712, 22.938], [9.45, 7.39, 16.202], [8.931, 3.946, 20.619], [1.778, 1.463, 22.933], [8.924, 7.597, 19.074], [8.776, 2.935, 24.33], [1.696, 9.243, 20.603], [3.644, 0.114, 21.1], [5.759, 4.7, 15.442], [7.006, 0.849, 19.065], [8.43, 2.234, 19.632], [1.776, 2.934, 24.327], [7.035, 9.482, 24.703], [0.249, 2.853, 20.572], [7.017, 0.065, 21.05], [3.531, 7.043, 24.749], [6.895, 7.018, 17.371], [1.766, 0.312, 19.185], [5.132, 3.978, 20.545], [10.423, 1.274, 19.276], [3.362, 6.719, 19.24], [0.028, 1.788, 24.75], [3.53, 5.599, 23.224], [8.781, 6.713, 22.938], [3.617, 1.279, 19.233], [1.77, 4.153, 20.66], [8.779, 1.466, 22.937], [7.121, 6.528, 19.442], [0.025, 8.148, 20.966], [3.534, 9.485, 24.701], [0.033, 7.04, 24.754], [0.028, 5.33, 21.079], [8.768, 9.102, 20.61], [5.287, 9.433, 22.744], [5.28, 1.462, 22.94], [0.187, 2.473, 17.763], [8.783, 8.186, 24.327], [7.029, 5.598, 23.228], [8.69, 5.07, 19.039], [3.408, 8.137, 20.776], [3.529, 0.349, 23.223], [7.019, 4.231, 24.704], [1.786, 9.434, 22.74], [7.024, 9.277, 18.87], [5.276, 2.937, 24.329], [1.919, 5.042, 18.838], [10.443, 0.142, 21.108], [5.307, 9.138, 20.641], [8.77, 4.185, 22.746], [7.033, 7.039, 24.755], [1.776, 4.184, 22.744], [8.506, 8.628, 17.315], [0.021, 4.231, 24.7], [3.525, 4.234, 24.701], [1.644, 7.761, 18.975], [8.702, 3.709, 16.725], [7.174, 6.922, 14.434], [1.452, 7.011, 16.053], [6.08, 8.122, 12.29], [9.189, 10.246, 18.779], [1.793, 3.467, 17.388], [5.341, 5.697, 17.014], [4.681, 2.404, 15.225], [5.265, 7.519, 19.413], [0.062, 6.689, 19.623], [3.372, 2.339, 17.576], [4.942, 4.676, 11.709], [8.67, 1.941, 13.255], [9.225, 10.372, 15.894], [1.64, 1.942, 14.624], [1.546, 9.643, 11.817], [9.8, 3.114, 14.337], [0.433, 0.32, 14.63], [7.273, 10.115, 10.676], [7.295, 1.202, 14.464], [5.509, 8.579, 17.648], [1.489, 9.119, 14.385], [3.928, 7.08, 17.279], [5.364, 5.065, 18.905]]}, "structure_after_r2SCAN": {"cell_angstrom": [10.5, 10.5, 30.0], "elements": "O Si O O Si O O O Si O O O Si Si O O Si O O Si Si Si O O O O O O O Si Si O O Si O Si Si O Si O O O O O O O Si O O Si O Si O Si O Si O O O Si O O O Si O O Si Si O O O O O O Hf O O Hf O Hf O Hf O O Hf O O O O O O Hf O O Hf Hf O O Hf O Hf O O O O O O Hf Hf Hf O Hf O Hf Hf O Hf O O O O Hf O O O Hf Hf O O Hf O O O Hf O O Hf O O O Hf O O O Ba Ba Ba O O Mg Mg Ba O Mg O Ba Mg O O O O Mg Ba O Mg O O O", "tags": "111010011110011110000000011011011100110100001000111110100110100100001011222122221211212122112121111122112111112221121122112212211222121112221221111111111111111111111111", "positions_angstrom": [[4.694, 10.187, 11.521], [0.339, -0.039, 11.344], [5.955, 6.134, 9.206], [5.727, 4.44, 7.333], [4.776, 8.554, 11.633], [9.86, 3.636, 5.933], [4.069, 10.345, 7.672], [8.977, 7.033, 10.872], [1.086, 3.283, 14.228], [6.767, 3.778, 9.647], [7.376, 5.355, 12.212], [3.89, 1.062, 5.329], [5.192, 7.603, 6.117], [4.385, 1.186, 10.98], [1.191, 5.239, 10.578], [3.178, 5.855, 9.209], [1.596, 6.231, 9.331], [2.062, 2.992, 5.682], [9.553, 6.292, 6.091], [6.739, 4.906, 8.491], [4.602, 10.347, 6.127], [10.162, 10.208, 6.559], [0.714, 2.523, 7.87], [4.682, 3.587, 5.245], [3.867, 2.398, 7.588], [9.942, 5.498, 12.654], [10.129, 0.399, 12.709], [0.279, 1.008, 5.762], [8.866, 2.229, 9.051], [9.904, 7.938, 9.907], [3.622, 2.554, 5.968], [1.011, 7.634, 9.924], [7.019, 9.256, 15.738], [8.771, 5.544, 11.516], [6.201, 0.14, 6.294], [4.479, 6.776, 8.961], [2.06, 8.496, 12.839], [0.468, 1.247, 10.344], [4.22, 1.172, 8.614], [3.158, 1.166, 9.879], [7.399, 4.626, 5.357], [4.439, 8.884, 5.419], [8.222, 4.952, 7.804], [5.248, 6.187, 5.323], [5.483, 1.318, 9.649], [1.017, 6.368, 7.799], [5.783, 4.693, 5.74], [9.318, 7.638, 8.427], [1.53, 6.929, 12.682], [0.994, 5.466, 12.191], [1.323, 4.277, 15.504], [7.762, 0.222, 15.447], [7.327, 1.19, 16.716], [8.778, 4.847, 6.258], [4.486, 2.27, 12.11], [7.301, 9.563, 6.797], [8.658, 9.953, 6.018], [1.703, 4.224, 12.952], [3.652, 8.17, 12.742], [10.303, 7.266, 7.183], [7.866, 2.206, 11.475], [10.142, 0.188, 8.113], [4.367, 7.405, 7.488], [8.145, 3.106, 10.21], [7.586, 9.566, 8.4], [0.325, 8.695, 6.529], [10.347, 1.604, 8.881], [0.586, 2.57, 6.254], [9.125, 4.379, 10.459], [6.732, 8.081, 6.394], [9.836, 9.417, 10.553], [4.385, 7.883, 10.178], [8.995, 9.209, 22.314], [5.495, 6.486, 22.514], [1.996, 7.96, 23.899], [7.21, 4.744, 20.557], [3.737, 1.564, 24.323], [0.242, 0.124, 22.793], [5.488, 3.956, 22.317], [0.242, 5.372, 22.8], [3.505, 2.659, 20.094], [5.497, 7.959, 23.904], [5.087, 10.054, 18.385], [5.807, 2.005, 19.277], [7.243, 0.122, 22.8], [3.762, 5.174, 20.593], [7.241, 1.562, 24.328], [7.369, 7.617, 20.605], [0.245, 9.255, 24.266], [1.993, 6.485, 22.511], [9.646, 7.328, 15.794], [9.155, 3.736, 20.205], [1.992, 1.236, 22.507], [9.119, 7.395, 18.646], [8.989, 2.708, 23.904], [1.897, 9.014, 20.183], [3.844, -0.115, 20.685], [5.526, 4.614, 14.799], [7.196, 0.657, 18.698], [8.647, 2.03, 19.216], [1.99, 2.708, 23.9], [7.248, 9.255, 24.276], [0.476, 2.648, 20.119], [7.233, -0.152, 20.638], [3.745, 6.816, 24.323], [7.067, 6.781, 16.935], [1.975, 0.08, 18.766], [5.334, 3.779, 20.106], [10.646, 1.056, 18.868], [3.576, 6.504, 18.829], [0.242, 1.561, 24.324], [3.743, 5.372, 22.798], [8.994, 6.486, 22.512], [3.819, 1.056, 18.848], [1.99, 3.946, 20.248], [8.992, 1.239, 22.511], [7.329, 6.314, 18.997], [0.232, 7.914, 20.554], [3.747, 9.258, 24.275], [0.246, 6.813, 24.328], [0.245, 5.114, 20.658], [8.984, 8.877, 20.21], [5.5, 9.206, 22.318], [5.493, 1.235, 22.514], [0.401, 2.208, 17.322], [8.996, 7.959, 23.901], [7.242, 5.371, 22.802], [8.948, 4.87, 18.625], [3.612, 7.912, 20.352], [3.742, 0.122, 22.797], [7.233, 4.004, 24.278], [1.999, 9.207, 22.314], [7.226, 9.077, 18.459], [5.489, 2.71, 23.903], [2.154, 4.834, 18.432], [10.659, -0.081, 20.688], [5.511, 8.908, 20.23], [8.984, 3.958, 22.32], [7.247, 6.812, 24.329], [1.99, 3.957, 22.317], [8.713, 8.522, 16.951], [0.235, 4.004, 24.274], [3.738, 4.007, 24.275], [1.838, 7.546, 18.558], [8.921, 3.507, 16.405], [7.491, 7.0, 14.14], [1.657, 6.89, 15.782], [6.206, 8.147, 12.153], [9.41, 10.032, 18.388], [1.998, 3.266, 17.015], [5.457, 5.503, 16.51], [4.716, 2.068, 14.834], [5.484, 7.287, 19.017], [0.25, 6.467, 19.201], [3.552, 2.111, 17.207], [4.983, 4.772, 12.183], [8.812, 1.838, 13.068], [9.337, 10.278, 15.593], [1.869, 1.879, 14.403], [1.676, 9.593, 11.684], [9.995, 2.966, 14.088], [0.582, 0.279, 14.496], [7.344, 10.172, 10.648], [7.377, 1.018, 14.122], [5.692, 8.368, 17.242], [1.609, 9.075, 14.255], [4.122, 6.929, 16.891], [5.535, 4.83, 18.432]]}, "run_times": ["melt and quench of 2 cells with the learned potential PET-MAD, 64 runs (168 atoms): 2,081 to 5,093 s each on 4 vCPUs (AMD EPYC, Intel Xeon).", "r²SCAN relaxation, 127 runs (168 atoms): 87 to 958 s each on 16 vCPUs (AMD EPYC, Intel Xeon).", "HSE06 single point, 4 runs (168 atoms): 447 to 773 s each on 16 vCPUs (AMD EPYC, Intel Xeon)."]}